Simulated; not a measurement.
{"material": "Pbca HfO₂(010) on Im-3m Ta(100)", "what": "A dielectric film's permittivity, and the inverse capacitance of its ideal interface, calculated in r²SCAN+rVV10", "check_against_measurements": "The interface capacitance from this method failed its check against measurements, so it is only an ideal, abrupt interface's and shouldn't be taken for a real device's. On six measured capacitors it did worse than guessing, being about 60 m²/F too low for two of amorphous Al₂O₃, for which sapphire stood in, and from 7 too low to 9 too high for the others. The permittivities were far better than guessing, but also missed the bars that were set beforehand: the static one through a few crystals with soft modes, and the electronic one narrowly.", "cell": {"method": "Both lattices are from r²SCAN+rVV10 in VASP, and the electrode is strained to fit the film. This is the pair's smallest fit, whose faces needn't be those that would grow. The learned potential PET-MAD, with D3's dispersion, relaxed 32 placings and chose the endings and how the two lie. r²SCAN+rVV10 in our DFT code then relaxed the stack to 0.01 eV/Å, within any symmetry that it nearly had, and with the electrode's last 3 Å held where that potential left it. The DFT runs have no spin. It wasn't searched for unstable modes, and nothing tests whether the two would react.", "film": {"bulk_lattice_lengths_A": [5.037, 9.968, 5.214], "atoms": 144, "thickness_between_outer_atoms_A": 29.3, "plane_at_the_interface_before_relaxing": "4 O"}, "electrode": {"bulk_lattice_lengths_A": [3.294, 3.294, 3.294], "atoms": 30, "thickness_between_outer_atoms_A": 8.3, "plane_at_the_interface_before_relaxing": "5 Ta", "strain_in_the_plane": "+0.1% and −3.3%"}, "shortest_distance_across": "2.12 Å, from the electrode's Ta to the film's O"}, "definitions": "The permittivity is along the film's normal. For a film of thickness t, 1/C per area is t/(ε ε₀) plus this one interface's inverse capacitance, and a capacitor's other interface adds its own. t counts from where the film would begin if all its atoms had the density of its middle, and each Å by which that plane is moved into the film adds 11.29/ε m²/F. A negative value only means that the film acts thinner than t. The added oxide thickness is the same quantity in Å of SiO₂. The electrode's imperfect screening is included. A small part of that, the Fermi level's rise within its bands, was worked out from its levels outside the program. Here t counts from 1.28 Å above the electrode's highest atom. Our DFT code's own output counts t from the input's dielectric_boundary, midway between the two sides, and lacks that small part, so it prints another value.", "with_relaxed_ions": {"method": "r²SCAN+rVV10, on 4×4 k-points with 0.15 eV of Gaussian smearing. A charged sheet over the film draws in 3×10¹² electrons per cm², and the values come from a straight line through the potential's change in the film. The ions relax in its field, at 0 K, with the film free along its normal and in shear but clamped in its plane. Constant forces cancel those that the first relaxation left.", "program": "Our DFT code (PAW, 500 eV)", "known_error": "The permittivity was a median of 4% from measurements at room temperature, on 39 crystals, but four of the five measured above 30 came out 18 to 110% too high. The inverse capacitance failed its check, and in trials on about 40 stacks a thicker film, a tighter relaxation or an electrode's finer k-mesh moved it by up to 0.8 m²/F, but for one that then fell into another structure.", "errors_from_the_lines_bend_and_any_leak_alone": {"permittivity": 0.03, "inverse_capacitance_m2_per_F": 0.01}, "static_permittivity": 22.6, "inverse_interface_capacitance_m2_per_F": -0.6, "added_oxide_thickness_A": -0.2}, "with_frozen_ions": {"method": "r²SCAN+rVV10, on 4×4 k-points with 0.15 eV of Gaussian smearing. A charged sheet over the film draws in 3×10¹² electrons per cm², and the values come from a straight line through the potential's change in the film. The ions are frozen.", "program": "Our DFT code (PAW, 500 eV)", "known_error": "The permittivity was 5% too high on average, against 36 measured crystals. This inverse capacitance wasn't compared with measurements. A k-mesh twice as fine moved it by up to 0.3 m²/F on ten electrodes. VASP repeated it within 0.5 on five of the six stacks that had a value in both codes.", "errors_from_the_lines_bend_and_any_leak_alone": {"permittivity": 0.006, "inverse_capacitance_m2_per_F": 0.04}, "electronic_permittivity": 4.88, "inverse_interface_capacitance_m2_per_F": -2.6, "added_oxide_thickness_A": -0.9}, "bulk_crystal": {"method": "The dielectric response of the film's bulk crystal in r²SCAN+rVV10, along the film's normal, at 0 K and in a fixed cell", "program": "our DFT code", "known_error": "Against measurements, the electronic value was 5% too high on average (41 crystals). The static one was a median of 5% off (43), but up to 60% too high where a mode is soft, and over three times too high in rutile.", "pressure_at_this_lattice_GPa": 1.1, "static_permittivity": 22.4, "electronic_permittivity": 4.88}, "structure": {"about": "As relaxed above. The first 144 atoms are the film's.", "cell_in_the_plane_A": [[5.037, 5.214], [-5.037, 5.214]], "symbols": "O O Hf Hf O O O O Hf Hf O O O O Hf Hf O O O O Hf Hf O O O O Hf Hf O O O O Hf Hf O O O O Hf Hf O O O O Hf Hf O O O O Hf Hf O O O O Hf Hf O O O O Hf Hf O O O O Hf Hf O O O O Hf Hf O O O O Hf Hf O O O O Hf Hf O O O O Hf Hf O O O O Hf Hf O O O O Hf Hf O O O O Hf Hf O O O O Hf Hf O O O O Hf Hf O O O O Hf Hf O O O O Hf Hf O O O O Hf Hf O O Ta Ta Ta Ta Ta Ta Ta Ta Ta Ta Ta Ta Ta Ta Ta Ta Ta Ta Ta Ta Ta Ta Ta Ta Ta Ta Ta Ta Ta Ta", "positions_A": "-0.47 9.64 45.11; 2.05 3.39 45.11; -1.32 8.16 44.13; 1.20 4.87 44.13; -2.53 6.41 43.31; -0.02 1.41 43.31; 2.57 3.92 42.71; 0.05 9.11 42.71; 1.29 2.38 41.88; -1.23 5.44 41.88; 0.66 0.65 40.94; -1.86 7.17 40.94; 3.20 4.57 40.12; 0.68 3.24 40.12; -1.22 8.01 39.18; 1.30 5.02 39.18; 0.00 6.45 38.26; -2.52 6.58 38.26; 0.03 3.97 37.80; 2.54 3.85 37.80; 1.25 2.42 36.88; -1.27 5.40 36.88; -3.16 5.86 35.94; -0.64 7.17 35.94; 4.40 4.56 35.13; 1.88 3.25 35.13; -1.27 8.00 34.19; 1.25 5.03 34.19; -2.49 6.45 33.27; 0.03 1.36 33.27; 2.52 3.97 32.80; 0.00 9.06 32.80; 1.30 2.42 31.88; -1.22 5.39 31.88; -4.37 5.86 30.94; -1.85 7.17 30.94; 3.19 4.56 30.13; 0.67 3.25 30.13; -1.22 8.00 29.19; 1.30 5.03 29.19; 0.00 6.45 28.27; -2.52 6.57 28.27; 0.03 3.97 27.80; 2.54 3.85 27.80; 1.25 2.42 26.88; -1.27 5.39 26.88; -3.16 5.86 25.94; -0.64 7.17 25.94; 4.39 4.56 25.13; 1.87 3.25 25.13; -1.27 8.00 24.19; 1.24 5.03 24.19; -2.49 6.45 23.27; 0.03 1.36 23.27; 2.52 3.97 22.81; 0.00 9.06 22.81; 1.30 2.43 21.88; -1.22 5.39 21.87; 0.66 0.65 20.94; -1.85 7.17 20.95; 3.18 4.56 20.16; 0.67 3.25 20.13; -1.22 8.02 19.21; 1.33 5.04 19.20; 0.02 6.48 18.31; -2.51 6.56 18.30; 0.04 3.98 17.79; 2.55 3.85 17.81; 1.29 2.46 16.92; -1.28 5.39 17.01; -2.94 6.07 15.81; -0.50 6.98 15.82; -0.47 4.43 45.11; -2.98 3.39 45.11; -1.32 2.94 44.13; -3.84 4.87 44.13; 2.50 6.41 43.31; -0.02 6.62 43.31; -2.46 3.92 42.71; 0.05 3.90 42.71; 1.29 7.59 41.88; 3.81 5.44 41.88; 0.66 5.86 40.94; -1.86 1.95 40.94; -1.84 4.57 40.12; 0.68 8.46 40.12; -1.22 2.80 39.18; -3.74 5.02 39.18; 0.00 1.24 38.26; 2.52 6.58 38.26; 0.03 9.18 37.80; -2.49 3.85 37.80; 1.25 7.63 36.88; 3.77 5.40 36.88; 1.88 5.86 35.94; -0.64 1.96 35.94; -0.64 4.56 35.13; 1.88 8.47 35.13; -1.27 2.79 34.19; -3.79 5.03 34.19; 2.54 6.45 33.27; 0.03 6.58 33.27; -2.52 3.97 32.80; 0.00 3.85 32.80; 1.30 7.64 31.88; 3.82 5.39 31.88; 0.67 5.86 30.94; -1.85 1.96 30.94; -1.85 4.56 30.13; 0.67 8.47 30.13; -1.22 2.79 29.19; -3.74 5.03 29.19; 0.00 1.24 28.27; 2.52 6.57 28.27; 0.03 9.18 27.80; -2.49 3.85 27.80; 1.25 7.64 26.88; 3.77 5.39 26.88; 1.88 5.86 25.94; -0.64 1.96 25.95; -0.64 4.56 25.13; 1.88 8.47 25.13; -1.27 2.79 24.19; -3.79 5.03 24.19; 2.54 6.46 23.27; 0.02 6.57 23.27; -2.52 3.96 22.80; 0.00 3.85 22.81; 1.30 7.63 21.89; 3.82 5.40 21.90; 0.67 5.86 20.95; 3.18 7.16 20.93; -1.86 4.55 20.12; 0.65 8.48 20.14; -1.21 2.75 19.18; -3.75 5.03 19.20; 0.04 1.26 18.24; 2.56 6.53 18.23; 0.01 9.17 17.80; -2.51 3.83 17.80; 1.21 7.62 16.92; 3.80 5.36 16.74; 2.05 5.99 15.80; -0.49 1.85 15.85; -3.25 4.50 6.00; 0.78 1.37 7.49; -3.25 4.50 9.15; 0.76 1.37 10.90; -3.29 4.44 12.55; 0.82 1.40 14.17; -0.23 3.46 6.00; -1.24 5.54 7.49; -0.23 3.46 9.16; -1.27 5.54 10.88; -0.26 3.52 12.56; -1.38 5.70 14.18; 0.78 6.59 6.00; -0.23 8.67 7.49; 0.78 6.58 9.15; -0.23 8.67 10.89; 0.78 6.58 12.49; -0.29 8.44 14.26; 3.80 5.54 6.00; -2.24 2.41 7.49; 3.80 5.54 9.15; -2.22 2.41 10.90; 3.82 5.50 12.56; -2.20 2.29 14.26; -2.25 7.63 6.00; 1.79 4.50 7.49; -2.25 7.64 9.15; 1.77 4.51 10.90; -2.28 7.67 12.50; 1.79 4.62 14.21"}, "run_times": ["structure search with the learned potential PET-MAD and D3 (174 atoms): 303 s on 16 vCPUs (Intel Xeon).", "r²SCAN+rVV10 relaxation of the stack in our DFT code (174 atoms): 1,203 s on 32 vCPUs (AMD EPYC).", "r²SCAN+rVV10 gating of the stack with frozen ions in our DFT code (174 atoms): 1,512 s on 32 vCPUs (AMD EPYC).", "r²SCAN+rVV10 gating of the stack with relaxed ions in our DFT code (174 atoms): 3,410 s on 60 vCPUs (AMD EPYC).", "r²SCAN+rVV10 dielectric response of the bulk crystal in our DFT code (24 atoms): 160 s on 16 vCPUs (AMD EPYC)."]}